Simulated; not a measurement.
{"formula": "Tl2CdVF6", "space_group": "Fm-3m", "property": "relaxed structure and formation energy", "method": {"name": "r²SCAN+U (U = 1 eV on V)", "program": "our DFT code", "known_error": "On oxides and halides with a U in our tests, it missed measured formation enthalpies by 0.03 eV per atom and volumes by 1% on average. Its competing phases and elements may have used any of our builds. Put on one zero, their energies agreed within 0.13 meV per atom in nine of ten, but about one magnetic run in fifty ended in another state."}, "notes": ["A learned potential took the relaxation's first steps, and DFT finished it. No distortion of lower symmetry was looked for, except any that an order of spins or orbitals brings, so the crystal may be unstable against one.", "The values with spin–orbit coupling rest on a further run, with no atom moved and the spins started along c. All the others leave it out. In our tests on six compounds, our DFT code and VASP differed by 0.01 eV per atom on average in the coupling's effect on the formation energy.", "The hull is built from a list of measured and predicted phases of these elements, in the same method. Most of those were relaxed by a learned potential and then loosely by DFT, which in a few left the potential's cell as it was.", "The energies of the metals with a U, and of O₂, F₂ and Cl₂, each have a shift that is fitted to measured formation enthalpies.", "In our tests on fluorides of Cr and Co, the method favoured the metal's higher valence by about 0.2 eV per metal atom, which bears on the energy above the hull.", "The formation energy is relative to hcp Tl, hcp Cd, V's fitted energy and F₂'s fitted energy.", "Our list of phases has no other structure of this formula, so none was compared.", "Its two gaps alone don't show whether spin–orbit coupling has inverted the bands.", "In our tests on five chlorides and bromides, the gap in r²SCAN with a U was up to 1.5 eV too narrow. We have tested no fluoride, whose gap may be several eV too narrow.", "With spin–orbit coupling a gap in r²SCAN+U is usually too narrow, unless the bands are inverted, so it needn't be nearer the real one than the gap without.", "r²SCAN+U can choose the wrong magnetic order, or give one to a crystal that really has none."], "caution": "Some of these results are doubtful; see the notes after them.", "values": {"formation_energy_eV_per_atom": -2.438, "energy_above_hull_meV_per_atom": 30, "band_gap_eV": 0.65, "gap_is_direct": true, "least_direct_gap_eV": 0.65, "density_g_per_cm3": 7.18, "volume_Å3_per_atom": 15.87, "magnetic_order": "ferromagnetic", "kind_of_order_is_decided_in_this_method": false, "net_moment_μB_per_formula_unit": 3.0, "formation_energy_with_spin_orbit_eV_per_atom": -2.397, "band_gap_with_spin_orbit_eV": 0.5, "dimensions_of_bonding": 3, "is_polar": false, "nearest_neighbours_Å": {"V–F": 2.08, "Cd–F": 2.21, "Tl–F": 3.04}, "neighbours": {"Tl": "12 F at 3.04 Å [TlF₁₂ cuboctahedron]", "Cd": "6 F at 2.21 Å [CdF₆ octahedron]", "V": "6 F at 2.08 Å [VF₆ octahedron]", "F": "1 V at 2.08 Å, 1 Cd at 2.21 Å (V–F–Cd 180°) and 4 Tl at 3.04 Å"}, "shortest_distances_of_other_pairs_Å": {"Tl–Cd": 3.72, "Tl–V": 3.72}, "lowest_mixture_of_other_formulas": [{"formula": "Tl2VF5", "space_group": "C2/c", "share_of_atoms": 0.8, "formation_energy_eV_per_atom": -2.614, "structure_is_from": "Alexandria"}, {"formula": "CdF2", "space_group": "Fm-3m", "share_of_atoms": 0.15, "formation_energy_eV_per_atom": -2.509, "structure_is_from": "the Materials Project"}, {"formula": "Cd", "share_of_atoms": 0.05}], "energy_above_that_mixture_meV_per_atom": 30}, "structure": {"cell": {"a": 8.594}, "sites": [["Tl", "8c", 0.25, 0.25, 0.25], ["Cd", "4a", 0, 0, 0], ["V", "4b", 0.5, 0.5, 0.5], ["F", "24e", 0.2576, 0, 0]], "relaxed_in": "r²SCAN+U (U = 1 eV on V)", "before_relaxation": {"source": "a calculated one from the Alexandria database", "space_group": "Fm-3m", "cell": {"a": 8.763}, "sites": [["Tl", "8c", 0.25, 0.25, 0.25], ["Cd", "4a", 0, 0, 0], ["V", "4b", 0.5, 0.5, 0.5], ["F", "24e", 0.2573, 0, 0]]}}, "notes_on_the_results": {"notes": ["The lowest orders that were compared lie within 1 meV per magnetic atom of each other, so in this method the crystal would order only below about 10 K, if at all, unless other pairs of spins couple more strongly.", "Through its 12 F, Tl shares faces with 6 Tl, 4 Cd and 4 V, and corners with 12 Tl. Through its 6 F, Cd shares faces with 8 Tl, and corners with 6 V. Through its 6 F, V shares faces with 8 Tl, and corners with 6 Cd.", "The magnetic order is undecided, since the lowest states are too close to rank with confidence.", "The gap depends on the order: in r²SCAN+U and on the same k-points, another state, with opposed spins and no net moment, has a gap that is 0.07 eV wider.", "Occupations of the d shells' natural orbitals, out of 1 for each spin, with U = 1 eV on V: V, majority 0.99 × 3, 0.11 × 2 and minority 0.09 × 2, 0.03 × 3.", "The band gap is direct, at X. Both edges of the gap belong to the majority spin."]}, "run_times": {"relaxation_and_ground_state": ["The learned potential PET-OMat, first guess at the structure, which DFT may not use (10 atoms): 7 s on 4 vCPUs (Intel Xeon).", "Our DFT code, r²SCAN+U single point, 5 runs (spin-polarised): from 9 s (10 atoms, 4×4×4 k-mesh, light settings) to 16 s (20 atoms, 32 k-points, light settings) on 4 vCPUs (Intel Xeon), summing to 66 s.", "Our DFT code, r²SCAN+U relaxation (10 atoms, 5×5×5 k-mesh, spin-polarised, 6 steps): 24 s on 4 vCPUs (Intel Xeon).", "Our DFT code, r²SCAN+U relaxation, 2 runs (spin-polarised, 2 steps): 5 s (10 atoms, 6×6×6 k-mesh) and 8 s (20 atoms, 108 k-points) on 16 vCPUs (Intel Xeon).", "Our DFT code, r²SCAN+U single point (10 atoms, 4×4×4 k-mesh, light settings): 7 s on 4 vCPUs (Intel Xeon).", "Our DFT code, r²SCAN+U single point with band energies, 4 runs (10 atoms, spin-polarised): from 14 s (6×6×6 k-mesh, bands at 12 k-points) to 26 s (6×6×6 k-mesh, bands at 47 k-points) on 4 vCPUs (Intel Xeon), summing to 77 s.", "Our DFT code, r²SCAN+U+SOC single point with band energies (10 atoms, 4×4×4 k-mesh, bands at 9 k-points): 31 s on 4 vCPUs (Intel Xeon).", "Our DFT code, r²SCAN+U+SOC single point with band energies (10 atoms, 4×4×4 k-mesh, with a search for the band edges over many further k-points): 19 s on 16 vCPUs (Intel Xeon).", "Together these used 23 vCPU-minutes."]}}